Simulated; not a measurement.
{"formula": "C30H36B2O4", "space_group": "P-1", "property": "effective masses", "method": {"name": "r²SCAN+rVV10 without spin–orbit coupling or phonons, as the bare bands' conductivity masses, averaged over each edge's carriers at 300 K", "program": "The DFT code and BoltzTraP2 26.3.1"}, "notes": ["A carrier's mass is the harmonic mean over directions.", "The distance to the next band is the least at one k-point, among the states within 0.1 eV of the edge.", "A density-of-states mass gives the effective density of states at 300 K, and can lie under the conductivity mass where a band isn't parabolic.", "Values are capped at 50 mₑ. A heavier mass is only rough, and the interpolation's noise can make it far too light.", "Coordinates of k are in the reciprocal axes of the conventional cell.", "The remaining notes are on the crystal's structure and ground state.", "In a crystal of molecules, the gap in r²SCAN+rVV10 was typically 35 to 45% narrower than by G₀W₀ in our tests."], "values": {"electron_mass_mₑ": 13, "electron_masses_by_direction_mₑ": {"at 20° from a": 5.9, "along [1−10]": 16, "normal to the ab plane": "over 50"}, "electron_density_of_states_mass_mₑ": 6.7, "effective_density_of_conduction_states_at_300_K_per_cm3": 4.3e+20, "conduction_bottom_at": "zone-boundary point k = (0, 0.5, 0)", "distance_to_the_next_conduction_band_eV": 0.77, "hole_mass_mₑ": 12, "hole_masses_by_direction_mₑ": {"at 6° from a": 4.3, "at 11° from the normal to the ac plane": "over 50", "at 5° from the normal to the ab plane": "over 50"}, "hole_density_of_states_mass_mₑ": 9.7, "effective_density_of_valence_states_at_300_K_per_cm3": 7.6e+20, "valence_top_at": "near k = (0.41, 0.24, 0.67)", "distance_to_the_next_valence_band_eV": 0.08}, "structure": {"cell": {"a": 4.71, "b": 9.714, "c": 13.9, "alpha": 74.89, "beta": 82.77, "gamma": 83.98}, "sites": [["C", "2i", 0.0067, 0.2596, 0.0206], ["C", "2i", 0.0365, 0.6326, 0.8293], ["C", "2i", 0.1045, 0.5868, 0.6568], ["C", "2i", 0.1599, 0.7846, 0.052], ["C", "2i", 0.1774, 0.8926, 0.3735], ["C", "2i", 0.1847, 0.6557, 0.9145], ["C", "2i", 0.2328, 0.5626, 0.7565], ["C", "2i", 0.2777, 0.8222, 0.2993], ["C", "2i", 0.295, 0.0131, 0.3809], ["C", "2i", 0.2895, 0.4066, 0.5529], ["C", "2i", 0.304, 0.5377, 0.577], ["C", "2i", 0.3799, 0.0075, 0.7665], ["C", "2i", 0.5003, 0.8696, 0.2277], ["C", "2i", 0.4864, 0.3731, 0.4764], ["C", "2i", 0.4797, 0.9378, 0.6915], ["H", "2i", 0.0257, 0.8477, 0.0972], ["H", "2i", 0.0515, 0.2628, 0.2126], ["H", "2i", 0.0968, 0.4644, 0.33], ["H", "2i", 0.0511, 0.7019, 0.6292], ["H", "2i", 0.1084, 0.1643, 0.0693], ["H", "2i", 0.1496, 0.4303, 0.1406], ["H", "2i", 0.1836, 0.3228, 0.9796], ["H", "2i", 0.2193, 0.0656, 0.4402], ["H", "2i", 0.2539, 0.6909, 0.1038], ["H", "2i", 0.2623, 0.5529, 0.9618], ["H", "2i", 0.2023, 0.967, 0.8204], ["H", "2i", 0.2734, 0.4477, 0.7893], ["H", "2i", 0.3353, 0.8489, 0.0113], ["H", "2i", 0.3765, 0.7136, 0.8826], ["H", "2i", 0.3775, 0.8444, 0.6885], ["H", "2i", 0.4426, 0.6075, 0.7423], ["H", "2i", 0.4208, 0.1864, 0.8293], ["H", "2i", 0.4768, 0.2714, 0.4584], ["B", "2i", 0.0677, 0.2968, 0.603], ["O", "2i", 0.0392, 0.1794, 0.5654], ["O", "2i", 0.1274, 0.704, 0.3127]], "relaxed_in": "r²SCAN+rVV10", "starting_structure": "a measured one from the Crystallography Open Database"}, "ground_state": {"method": "r²SCAN+rVV10", "program": "dft", "energy_above_hull_meV_per_atom": 143, "magnetic_order": "none"}, "notes_on_the_results": {"notes": ["Electrons, whose edge lies at the zone-boundary point k = (0, 0.5, 0): 5.92 mₑ at 20° from a, 15.6 along [1−10] and 960 normal to the ab plane, with a harmonic mean of 12.8. Their density-of-states mass, with all bands and valleys, is 6.70 mₑ. At the edge's own wavevector, the next band lies 1.09 eV higher. Among the states within 0.1 eV of the edge, that vertical distance falls to about 0.77 eV.", "Holes, whose edge lies at a point near k = (0.41, 0.24, 0.67): 4.29 mₑ at 6° from a, 52 at 11° from the normal to the ac plane and 320 at 5° from the normal to the ab plane, with a harmonic mean of 11.7. Their density-of-states mass, with all bands and valleys, is 9.72 mₑ. At the edge's own wavevector, the next band lies 0.17 eV lower. Among the states within 0.1 eV of the edge, that vertical distance falls to about 0.08 eV.", "The remaining notes are on the crystal's structure and ground state.", "Its volume ends 6% smaller than in the measured structure from which it began. The calculation leaves out thermal and zero-point expansion."], "on_the_method": {"known_error": "We have no test on crystals of molecules or on bands as narrow as its electrons' and holes', whose masses depend strongly on the functional, and whose real carriers often hop as small polarons."}}, "run_times": {"this_property": ["r²SCAN+rVV10 single point with band energies, 5 runs (72 atoms, 20 k-points): from 11 s (bands at 1 k-point) to 68 s (bands at 320 k-points) on 16 vCPUs (Intel Xeon), summing to 3.9 min.", "BoltzTraP2, band interpolation and Boltzmann transport (72 atoms, 4 bands, 313 irreducible k-points): 2 s on 4 vCPUs (Intel Xeon).", "Together these used 63 vCPU-minutes."]}}